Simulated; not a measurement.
{"subject": "Segregation of P in place of Al to the coincidence interface of Al3Sc(111) with Ti-terminated TiN(111)", "series": ["Guests in place of Al at the coincidence interface of Al3Sc(111) with Ti-terminated TiN(111), in which the guest changes", "P in place of Al at the interfaces of Al3Sc (L12), in which the other material or the faces that meet changes"], "method": "Plane-wave PAW r²SCAN, at a cutoff of 510 eV, with no spin–orbit coupling, zero-point energy or entropy. The periodic cell has 156 sites and one guest for every 0.87 nm² of the interface, 10.0 Å from its images. Its size is fixed, and its second interface, whose atoms are held, is 14.3 Å away across the Al3Sc. The learned potential PET-MAD proposed forms at the interface from 24 starts. r²SCAN relaxed 2 of those forms, mostly the likeliest to be lowest. The perfect crystal, in a cell of 108 sites, was searched likewise. Throughout, the perfect crystal included, the guest replaces one Al atom. It may prefer another sort of site, which isn't compared here. A guest beside a vacancy wasn't tried, and a large one may lie lower there. Nor was it tried on the sites of the TiN or inside that, where it may lie lower. Relaxations ran to 0.015 eV/Å, looser than the program's default, on 4 k-points with a Gaussian smearing of 0.25 eV. Each energy is a single point on 28 k-points, at a smearing of 0.15 eV, with a search for lower electronic states, extrapolated to no smearing. In those the program solves a few k-points and interpolates to the rest, which isn't its default, and the search's trials take a coarser mesh. The other cells' meshes are about as dense. The other methods are such single points on r²SCAN's lowest structures, scaled to their own volume of Al3Sc: PBEsol (480 eV, lengths × 0.9961) and RPBE (480 eV, lengths × 1.0128). Neighbours are an element's atoms up to 1.25 times as far as its nearest. A Bader charge is left out where the program warned that the basins are ill-defined. A segregation energy is a form's energy less that of the guest's lowest form in the perfect crystal, so a negative one means that the interface binds it. Whether the guest would dissolve or precipitate isn't tested.", "known_errors": "In our tests on 6 cases at interfaces, twice the area moved the lowest segregation energy by 0.04 eV on average (8% of the mean size, and at most 0.11 eV), and the change in the work of separation by 0.07 eV on average (8% of the mean size, and at most 0.18 eV). Harder searches on other potentials found a form over 0.05 eV lower, in the bulk or at the interface, in none of 20 random cases, and on the faces in 4 of 20. None of those tests had a compound wire or SiO2. ", "lab_check": "Too few measurements could be compared to pass or fail our segregation energies at interfaces. Against the only one, a loosely measured enthalpy at Al's interface with Al₂O₃, r²SCAN bound the guest too weakly, by 57% of the measured size.", "clean_interface": {"method": "r²SCAN", "surface_cells_of_wire_and_partner": [1, 4], "angle_between_their_shortest_lattice_vectors_deg": 0.0, "wire_strain_percent": 0, "partner_principal_strains_percent": [-3.4, -3.4], "wire_thickness_A": 14.3, "partner_thickness_A": 9.7, "wire_atoms_in_a_full_layer": 12, "wire_atoms_added_at_the_interface": 0, "wires_outer_layers": [{"atoms": 12, "spacing_from_the_partners_first_layer_A": 2.33}], "pairs_across_the_interface": {"Al-N": {"shortest_A": 3.82}, "Al-Ti": {"shortest_A": 2.82, "within_3.37_A": {"pairs_per_nm2": 31.1, "mean_A": 2.82}}, "Sc-N": {"shortest_A": 4.02}, "Sc-Ti": {"shortest_A": 3.0, "within_3.96_A": {"pairs_per_nm2": 10.4, "mean_A": 3.0}}}, "work_of_separation_J_m2": 3.97, "work_of_parting_one_layer_within_the_wire_J_m2": 2.72, "found_by": "learned potentials' searches over translations and the number of the wire's formula units, with the lowest forms relaxed in r²SCAN. The orientation and termination were chosen, and the interface was kept sharp."}, "in_the_perfect_crystal": [{"form": "in place of Al", "r²SCAN": {"site_without_the_guest": {"neighbours": "4 Sc at a mean 2.89 Å and 8 Al at a mean 2.89 Å", "Voronoi_volume_A3": 17.1}, "guest_to_neighbours_A": {"Sc": [2.77, 2.77, 2.77, 2.77], "Al": [2.94, 2.94, 2.94, 2.94, 2.95, 2.95, 2.95, 2.95]}, "guest_Voronoi_volume_A3": 16.9, "largest_move_of_the_host_A": 0.12, "guest_Bader_charge_e": -1.65}}], "at_the_interface": [{"form": "in place of Al, 1.1 Å from the plane", "such_places_per_nm2": 10.37, "r²SCAN": {"site_without_the_guest": {"neighbours": "6 Al at a mean 2.91 Å, 3 Ti at a mean 2.82 Å, 3 Sc at a mean 2.93 Å and 3 N at a mean 3.84 Å", "Voronoi_volume_A3": 17.1}, "guest_to_neighbours_A": {"Ti": [2.57, 2.58, 2.65], "Al": [2.77, 2.77, 3.16, 3.16, 3.26, 3.26], "Sc": [2.79, 2.79, 3.11]}, "guest_Voronoi_volume_A3": 16.7, "largest_move_of_the_host_A": 0.15, "segregation_energy_eV": -0.67}}, {"form": "in place of Al, 3.6 Å from the plane", "such_places_per_nm2": 10.37, "r²SCAN": {"site_without_the_guest": {"neighbours": "4 Sc at a mean 2.87 Å and 8 Al at a mean 2.91 Å", "Voronoi_volume_A3": 17.2}, "guest_to_neighbours_A": {"Sc": [2.69, 2.7, 2.76, 2.76], "Al": [2.83, 2.83, 2.95, 2.95, 2.96, 2.96, 3.15, 3.15]}, "guest_Voronoi_volume_A3": 16.8, "largest_move_of_the_host_A": 0.19, "guest_Bader_charge_e": -1.71, "segregation_energy_eV": -0.23}}], "lowest_form": {"segregation_energy_eV": {"r²SCAN": -0.67, "PBEsol": -0.62, "RPBE": -0.59}, "agreement": "The methods agree on the sign. In r²SCAN, PBEsol and RPBE the interface binds the guest. They span 0.08 eV, or 12% of the largest."}, "cohesion": {"method": "The cell is parted between its two materials by 13 Å of vacuum, with a dipole correction, and relaxed. The change in the work of separation is the guest's energy on the faces less that in its lowest form at the interface (Rice and Wang's measure), so a positive one strengthens it and a negative one embrittles it. This is ideal brittle parting, with no plasticity, and it matters only as far as the guest gathers there. r²SCAN relaxed 4 of the potential's forms on the faces. The two materials stay joined at the cell's second interface.", "lab_check": "This sort missed its lab check, of the sign of a guest's effect on adhesion. With the guest in the lowest form that counted on either face, r²SCAN (in some cases r²SCAN+rVV10) had the right sign in 12 of 13 cases where it lowers a measured adhesion, and in 6 of 11 where it raises one (3 of 11 before we found values on oxides' faces unsound, and stopped counting them). With the guest kept on the wire's face those were 9 of 13 and 9 of 11. Most of the measurements are loose, and a bare face can be far more reactive than a real one.", "doubts": ["Some of these results are doubtful; see the notes after them."], "with_the_guest_on_the_face_of_the_wire": {"form": "in place of Al, 0.2 Å beneath the outermost plane of the face of Al3Sc", "r²SCAN": {"site_without_the_guest": {"neighbours": "6 Al at a mean 2.91 Å and 3 Sc at a mean 2.94 Å"}, "guest_to_neighbours_A": {"Al": [2.73, 2.74, 2.78, 2.78, 3.21, 3.22], "Sc": [2.74, 2.76, 2.83]}, "largest_move_of_the_host_A": 0.16, "guest_Bader_charge_e": -1.77, "change_in_work_function_eV": -0.07, "segregation_energy_eV": -1.25}, "change_in_work_of_separation_eV_per_guest": {"r²SCAN": -0.58, "PBEsol": -0.47, "RPBE": -0.5}, "at_this_coverage": {"r²SCAN": {"J_m2": -0.11, "percent_of_the_clean_work": -2.7}}, "agreement": "The methods agree on the sign. In r²SCAN, PBEsol and RPBE it lowers the work of this parting, which isn't the easiest. They span 0.11 eV, or 19% of the largest."}, "with_the_guest_on_the_face_of_the_other_material": {"form": "1.8 Å beyond the outermost plane of the face of TiN, with one Al site left empty on the other face", "r²SCAN": {"site_without_the_guest": {"neighbours": "6 Al at a mean 2.91 Å and 3 Sc at a mean 2.94 Å"}, "guest_to_neighbours_A": {"Ti": [2.43, 2.43, 2.44]}, "largest_move_of_the_host_A": 0.2, "guest_Bader_charge_e": -1.33, "change_in_work_function_eV": 0.23, "segregation_energy_eV": -1.27}, "change_in_work_of_separation_eV_per_guest": {"r²SCAN": -0.6, "PBEsol": -0.34, "RPBE": -0.65}, "at_this_coverage": {"r²SCAN": {"J_m2": -0.11, "percent_of_the_clean_work": -2.8}}, "agreement": "The methods agree on the sign. In r²SCAN, PBEsol and RPBE it lowers the work of separation of the interface. They span 0.31 eV, or 48% of the largest."}, "notes_on_the_results": {"doubts": ["In r²SCAN, PBEsol and RPBE, on the faces, the cell without the guest is magnetic, and the guest can change its moments.", "The clean Al3Sc parts more easily within itself, so this isn't where the joint would break, and its own atoms may also gain by staying on the other face."]}}, "structure": {"about": "The lowest form at the interface, relaxed in r²SCAN, in Å, from the guest outwards. The interface is normal to z.", "cell": [[8.669, 5.005, 0.0], [-8.669, 5.005, 0.0], [0.0, 0.0, 23.978]], "atoms": "P 0.00 0.00 0.00; Ti 0.12 1.57 2.04; Ti -1.30 -0.89 2.04; Ti 1.56 -0.90 1.94; Al -2.75 -0.01 -0.25; Al -1.37 2.39 -0.26; Sc -1.24 -2.46 -0.46; Sc 1.51 2.31 -0.46; Sc 1.50 -0.87 -2.58; Al 1.61 -2.71 -0.24; Al 3.15 -0.04 -0.24; Al -1.36 -0.91 -2.82; Al 0.11 1.63 -2.82; N -1.31 0.75 3.23; N 1.58 0.74 3.20; N 0.14 -1.74 3.20; Ti -2.76 1.59 2.06; Ti 3.04 1.59 2.05; Ti 0.14 -3.43 2.05; Al -2.76 1.59 -2.73; Al 0.14 -3.41 -2.72; Al 3.03 1.58 -2.72; Ti 0.14 -0.08 4.45; N 0.13 3.26 3.21; N -2.76 -1.74 3.21; Ti -1.31 4.08 1.99; Ti -4.19 -0.91 1.99; N 3.02 -1.74 3.19; Ti 1.57 4.08 2.04; Ti -2.75 -3.41 2.04; Sc -4.21 2.43 -0.45; Ti 4.47 -0.91 2.05; Sc -4.20 -0.90 -2.70; Sc -1.32 4.09 -2.70; Al 4.47 2.39 -0.25; Ti -1.31 2.42 4.44; Ti -2.75 -0.08 4.44; Al 4.45 -0.88 -2.72; Ti 1.58 2.42 4.43; Ti -1.31 -2.58 4.43; Sc -1.33 0.77 -5.09; N -2.75 3.26 3.21; N -4.20 0.74 3.21; Ti 3.03 -0.08 4.43; Ti 1.58 -2.58 4.43; Al 1.57 0.75 -5.09; Al 0.14 -1.73 -5.09; N 4.47 0.76 3.21; Al -5.71 -0.10 -0.25; Al 5.90 -0.01 -0.25; N 0.14 1.59 5.72; N -1.31 -0.91 5.72; N 1.58 -0.91 5.71; Al -2.77 -1.74 -5.09; Al 0.12 3.27 -5.09; Al 3.00 -1.73 -5.07; Ti -5.65 1.58 2.05; Al -5.68 1.59 -2.72; N -2.75 1.59 5.72; Ti -4.20 2.42 4.44; Al -4.22 0.76 -5.09; Al -2.77 3.27 -5.09; N 3.03 1.59 5.71; N 0.14 -3.42 5.71; Al 5.89 1.58 -2.71; N -5.64 -1.74 3.21; Ti 4.47 2.42 4.44; Sc 4.46 0.76 -5.07; N -1.31 4.09 5.72; N -4.20 -0.91 5.72; Ti -1.31 0.76 7.00; Ti -5.65 -0.08 4.44; N 1.58 4.09 5.72; N -2.75 -3.41 5.72; Ti 1.58 0.76 6.99; Ti 0.13 -1.75 6.99; N 4.47 -0.91 5.72; Ti 5.91 -0.08 4.44; Al 0.13 -0.08 -7.45; Al -7.10 -0.88 -2.70; Ti 0.14 3.26 6.99; Ti -2.75 -1.75 6.99; Al -5.65 -1.74 -5.08; Ti 3.03 -1.75 6.99; N -7.09 0.75 3.21; Al -2.77 -0.08 -7.45; Al -1.32 2.44 -7.45; Sc 1.58 2.43 -7.47; Sc -1.32 -2.58 -7.47; Al 3.01 -0.08 -7.44; Al 1.57 -2.57 -7.45; N 7.36 0.74 3.21; N -5.65 1.59 5.72; Ti -2.76 3.26 7.00; Ti -4.20 0.76 7.00; N 0.14 -0.08 8.23; Ti 3.02 3.26 6.99; Ti 4.47 0.76 7.00; Al -8.50 -0.07 -0.25; N -1.31 2.43 8.23; N -2.76 -0.08 8.23; N 1.58 2.42 8.22; N -1.31 -2.58 8.22; Sc -7.10 0.76 -5.07; N 3.02 -0.08 8.23; N 1.58 -2.57 8.23; Sc -4.21 2.43 -7.47; Al 7.35 0.76 -5.08; Al 4.46 2.43 -7.45; Al -5.65 -0.07 -7.45; Al 5.91 -0.08 -7.45; Ti 0.14 1.59 9.39; Ti -1.31 -0.92 9.39; N -4.20 2.42 8.22; N 0.13 4.92 8.23; N -4.20 -2.57 8.23; Ti -8.53 -0.08 4.44; Ti 1.58 -0.91 9.45; Ti -2.76 1.59 9.39; Al 0.15 1.60 -9.83; Al -1.31 -0.94 -9.83; N -5.64 -0.08 8.23; Ti -7.09 0.75 7.00; Ti 3.02 1.59 9.39; Ti 0.13 -3.41 9.39; Sc 1.58 -0.91 -9.83; N 5.92 -0.08 8.23; Ti 7.36 0.76 6.99; Al -2.78 1.60 -9.83; Ti 1.58 4.08 9.39; Ti -2.75 -3.41 9.39; Ti -1.31 4.09 9.45; Ti -4.20 -0.91 9.45; Al 3.00 1.60 -9.82; Al 0.11 -3.40 -9.82; Ti 4.47 -0.92 9.39; Sc -1.31 4.09 -9.84; Sc -4.20 -0.91 -9.84; Al 1.58 4.07 -9.83; Al -2.74 -3.40 -9.83; Al 4.46 -0.93 -9.82; Ti -5.64 1.59 9.39; Al -8.54 -0.07 -7.45; Al -5.63 1.60 -9.82; Al 1.58 0.81 11.69; Al 0.09 -1.78 11.69; Sc -1.31 0.75 11.88; Al 0.18 3.23 11.69; Al -2.71 -1.78 11.69; Al 3.07 -1.78 11.69; Al -2.80 3.23 11.69; Al -4.20 0.81 11.69; Al 2.98 3.23 11.69; Al -1.31 -4.20 11.69; Sc 4.47 0.75 11.88; Sc -7.09 0.75 11.88"}, "run_times": ["relaxations with the learned potential PET-MAD, which propose the guest's sites, 3 runs (108 to 156 atoms): 104 to 164 s each on 16 vCPUs (AMD EPYC).", "r²SCAN relaxation, 6 runs (108 to 156 atoms): 79 to 338 s each on 8 vCPUs (AMD EPYC, Intel Xeon).", "r²SCAN single point, with a search for lower electronic states, in the DFT code, 2 runs (108 atoms): 355 to 493 s each on 8 vCPUs (AMD EPYC, Intel Xeon).", "PBEsol stresses of the perfect crystal, for its lattice, in the DFT code (4 atoms): 5 s on 16 vCPUs (AMD EPYC).", "PBEsol single point, with a search for lower electronic states, in the DFT code, 2 runs (108 atoms): 109 to 137 s each on 8 vCPUs (AMD EPYC, Intel Xeon).", "RPBE stresses of the perfect crystal, for its lattice, in the DFT code (4 atoms): 5 s on 16 vCPUs (AMD EPYC).", "RPBE single point, with a search for lower electronic states, in the DFT code, 2 runs (108 atoms): 166 to 265 s each on 8 vCPUs (AMD EPYC, Intel Xeon).", "r²SCAN single point, with a search for lower electronic states, in the DFT code, 2 runs (156 atoms): 36 to 145 s each on one H200.", "r²SCAN single point, with a search for lower electronic states, in the DFT code, 2 runs (156 atoms): 838 to 902 s each on 16 vCPUs (AMD EPYC, AMD EPYC 9755).", "PBEsol single point, with a search for lower electronic states, in the DFT code, 3 runs (156 atoms): 21 to 60 s each on one H100.", "PBEsol single point, with a search for lower electronic states, in the DFT code, 2 runs (156 atoms): 19 to 53 s each on one H200.", "RPBE single point, with a search for lower electronic states, in the DFT code, 3 runs (156 atoms): 21 to 78 s each on one H100.", "RPBE single point, with a search for lower electronic states, in the DFT code, 2 runs (156 atoms): 28 to 59 s each on one H200.", "r²SCAN relaxation (156 atoms): 30 s on one H200.", "r²SCAN relaxation, 2 runs (156 atoms): 22 to 24 s each on one H100.", "r²SCAN relaxation, 3 runs (156 atoms): 717 to 854 s each on 16 vCPUs (AMD EPYC, Intel Xeon).", "r²SCAN single point, with a search for lower electronic states, in the DFT code, 2 runs (156 atoms): 1,454 to 2,079 s each on 32 vCPUs (AMD EPYC, Intel Xeon)."]}